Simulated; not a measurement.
{"fragment": "N2H4", "formula": "H4N2", "covered_by": "(MeCp)*, 3 in the cell, or 1.9 a nm²", "abbreviations": {"MeCp": "methylcyclopentadienyl, C6H7"}, "face": "Rh(111)", "about": "Part of a network of reactions for the thermal atomic layer deposition of Rh on itself. The slab was cut from the crystal at rev-vdW-DF2's lattice (a = 3.811 Å), and is 6.6 Å thick, with its lowest 50% of atoms held. In rev-vdW-DF2's tests of this slab with Cl, CO and an adatom, a finer k-mesh than the energies' moved an energy of adsorption by up to 0.01 eV (0.6%), a wider cell (where the site was the same) by 0.04 eV (2.1%), and more held layers by 0.06 eV (3.0%), where the percentages are of those energies' mean size. The clean slab has no moment in rev-vdW-DF2, but r²SCAN+rVV10 has a magnetic state that is 3 meV an atom lower, which isn't used.", "method": "Plane-wave PAW DFT in our DFT code. rev-vdW-DF2 made the structures and vibrations, from starts that learned potentials proposed, and r²SCAN+rVV10, optB88-vdW and RPBE are single points on those structures. optB88-vdW is close kin to rev-vdW-DF2, so their agreement shows little. RPBE has no dispersion, so it binds large fragments too weakly, to the slab and to each other. A star marks what is adsorbed. Energies are electronic, with no zero-point energy unless they say so. PET-MAD ran with D3 dispersion. The slab is Rh100, with its lowest 50 atoms held, in a cell of 1.57 nm² by 25 Å, with a dipole correction. Its k-mesh is 2×2 shifted for structures and 3×3 for energies, which are extrapolated from a Gaussian smearing of 0.2 eV. Each energy had a search for lower electronic states. rev-vdW-DF2's also tested for a magnet, and the other methods have spin only where it found one. In a bond or a structure the slab's atoms are marked (s) and the layer's (l), and z is from the slab's highest atom under the layer alone. Atoms count as bonded within 1.22 times the sum of their covalent radii plus 0.1 Å, and hollows of different stacking aren't told apart. Wavenumbers are with the slab held still, so by the reduced mass the stretch of a bond to one of its atoms is too low, by up to about half where that atom is much the lighter. The layer is held still too, so the stretch of a heavy atom's bond to one of its light atoms can be several times too low. The layer's copies are spectators, and whatever the equation names is added to them. Every structure has that same count, which stay whole on the slab but are arranged anew, and its energy is taken against the layer alone, as its own search arranged it, which needn't be the lowest way. What is added can squeeze the spectators into the rest of a small cell, which can cost more than on a wide face at this coverage. Only a metal atom that is added, bare or in a complex, may bond to spectators, and not if one of its ligands is their like. Any other bond to one counts as another species, and so as another step. Whether such a layer would form, or last at a process's temperature, isn't tested here.", "the_layer_alone_in_rev-vdW-DF2": {"copies_by_their_bonds": {"C to 1 Rh (×5)": 3}}, "known_errors": ["Against 9 binding energies of H, O and small molecules on Ru, Rh and Ir, derived from measurements, the mean absolute error was 0.33 eV (29% of the mean size) in rev-vdW-DF2, 0.49 (43%) in r²SCAN+rVV10, 0.33 (29%) in optB88-vdW and 0.29 (25%) in RPBE. In rev-vdW-DF2, all of them were too strong. RPBE's error is mostly that of NH₃ and two alkanes, which it binds too weakly or not at all. In rev-vdW-DF2, 7 differences between them of over 0.2 eV (0.61 on average) were 25% off, and 100% had the right sign. So rev-vdW-DF2 missed our pass mark (0.2 eV and 25%, with differences under 50% off and 85% right in sign). Trends between faces are barely tested. No measured case had a halogen, a precursor or a large ligand, or was on Mo or a compound.", "That check is of clean faces. Among spectators only two values were checked, water's binding among O on Ru and CO's barrier to burning among O on Rh (with 0.44 of a layer, against the measured 0.5), and the mean absolute error was 0.18 eV (20% of the mean size) in rev-vdW-DF2, 0.33 (37%) in r²SCAN+rVV10, 0.18 (21%) in optB88-vdW and 0.27 (30%) in RPBE. These are too few for a pass.", "A lower arrangement may exist. A fragment that is no step's reactant has seldom had such a start.", "Of 161 random states and tops on covered faces, a search twice as long from another seed found one lower by over 0.1 eV for 29 (18%), by 1.12 eV at most, and only a higher one for 25. It found one for 1 of the 2 that had none.", "In 14 random cases with no spin in the narrower cells, VASP's r²SCAN+rVV10 gave the saddles' heights over their two ends within 0.008 eV of this program's on average (1.0% of their mean size), and 0.04 eV at worst."], "search": "The learned potential PET-MAD relaxed 73 starts, and then 32 changes to the lowest. Another learned potential relaxed the lowest again. DFT relaxed 4 of the proposed structures.", "reaction": "N2H4(g) → N2H4*", "its_energy_eV": {"covered": {"rev-vdW-DF2": -1.15, "r²SCAN+rVV10": -1.3, "optB88-vdW": -1.18, "RPBE": -0.27, "range": "1.03 eV, 106% of their mean size (0.15 eV without RPBE)", "signs": "agree"}, "clean": {"rev-vdW-DF2": -1.56, "r²SCAN+rVV10": -1.76, "optB88-vdW": -1.52, "RPBE": -0.6}}, "rise_from_the_clean_face_eV": {"rev-vdW-DF2": 0.42, "r²SCAN+rVV10": 0.46, "optB88-vdW": 0.35, "RPBE": 0.33, "range": "0.13 eV, 33% of their mean size (0.11 eV without RPBE)", "signs": "agree"}, "in_rev-vdW-DF2": {"bonded": "N to 1 Rh", "bonded_on_the_clean_face": "N to 1 Rh (×2)", "bonds_to_the_slab_Å": {"N4–Rh(s)": [2.12]}, "own_bonds_Å": {"N1–H2": 1.03, "N1–H3": 1.03, "N1–N4": 1.46, "N4–H5": 1.03, "N4–H6": 1.03}, "bader_charge_e": 0.16, "bader_charges_e": {"N1": -0.65, "H2": 0.35, "H3": 0.35, "N4": -0.65, "H5": 0.38, "H6": 0.38}, "work_function_eV": {"the_layer_alone": 3.85, "with_it": 3.78}, "wavenumbers_cm-1": "48 84 116 219 269 394 546 887 1055 1088 1177 1420 1554 1603 3202 3263 3318 3386", "to_the_nearest_spectators_Å": ["H5–H(l) 2.59", "H3–H(l) 2.88", "H6–H(l) 2.99"], "structure_Å": "N1 0.00 0.00 2.74; H2 -0.96 -0.11 2.36; H3 0.50 -0.81 2.32; N4 0.54 1.15 2.01; H5 0.01 1.97 2.33; H6 1.51 1.27 2.33; Rh(s) 0.56 1.15 -0.10; H(l) -2.21 3.28 2.48; H(l) -0.70 -3.43 2.33; H(l) 4.50 1.19 2.38"}, "notes": ["Some of the clean face's values are from a cell of another width."], "run_times": ["a search for a fragment's layers with the learned potential PET-MAD (191 atoms): 3,828 s on 16 vCPUs (AMD EPYC).", "anneals by molecular dynamics, and relaxations with a learned potential, and not DFT (139 atoms): 109 s on one shared H100.", "relaxations with a learned potential, and not DFT, 2 runs (139 to 145 atoms): 2 s each on one shared H100.", "rev-vdW-DF2 relaxation of a slab in our DFT code, 8 runs (139 to 145 atoms): 253 to 433 s each on 16 vCPUs (AMD EPYC, Intel Xeon).", "a run of our DFT code that needed more memory (139 atoms): 1,418 s on 16 vCPUs (AMD EPYC).", "rev-vdW-DF2 single point on a slab in our DFT code, with a search for lower electronic states (139 atoms): 635 s on 32 vCPUs (AMD EPYC).", "a search for a fragment's poses with the learned potential PET-MAD (106 atoms): 312 s on 16 vCPUs (AMD EPYC).", "a search for a fragment's poses among spectators with the learned potential PET-MAD (145 atoms): 480 s on 16 vCPUs (AMD EPYC).", "rev-vdW-DF2 single point on a slab in our DFT code, with a search for lower electronic states, 3 runs (139 to 145 atoms): 92 to 1,911 s each on 16 vCPUs (AMD EPYC, Intel Xeon).", "r²SCAN+rVV10 single point on a slab in our DFT code, with a search for lower electronic states, 2 runs (139 to 145 atoms): 531 to 1,041 s each on 16 vCPUs (Intel Xeon).", "optB88-vdW single point on a slab in our DFT code, with a search for lower electronic states, 2 runs (139 to 145 atoms): 173 to 456 s each on 16 vCPUs (Intel Xeon).", "RPBE single point on a slab in our DFT code, with a search for lower electronic states, 2 runs (139 to 145 atoms): 117 to 174 s each on 16 vCPUs (AMD EPYC).", "rev-vdW-DF2 force constants of an adsorbate by finite differences in our DFT code (145 atoms): 1,141 s on 16 vCPUs (AMD EPYC)."]}